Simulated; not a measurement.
{"formula": "Zr3Ti3NiSb2", "space_group": "P-62m", "property": "electric field gradients and quadrupole couplings", "method": {"name": "r²SCAN", "program": "our DFT code", "known_error": "In our tests on 74 crystals, none a known magnet or with a U, 83 quadrupole couplings lay typically 10% from the measured ones, but small ones can be far off, and in four salts with nearly degenerate d orbitals Fe's Mössbauer splittings were mostly 1.6 to 3 times too large."}, "notes": ["The gradients are for atoms at rest. Vzz is the tensor's principal value of largest size. A coupling is the size of eQVzz/h, for the isotope's tabulated quadrupole moment Q (Stone, IAEA, INDC(NDS)-0833, 2021).", "Spin–orbit coupling is left out, which can move the gradients at and beside Sb. In our tests it moved some heavy elements' by next to nothing, and Bi's in Bi₂Se₃ by over half.", "The gradient at Ni is less sure than the known error says. In our repeats of gradients over 0.3 × 10²¹ V/m² that passed our other checks, our DFT code's and VASP's sizes differed by over a quarter at 17 of 48 sites of Ni and 12 of 44 of Ir, against 4% of all others."], "caution": "Some of these results are doubtful; see the notes after them.", "values": {"sites": {"Zr": {"Vzz_1e21_V_per_m2": 5.13, "asymmetry": 0.86, "isotope": "91Zr", "quadrupole_coupling_size_MHz": 21.8, "highest_NQR_line_MHz": 5.91}, "Ti": {"Vzz_1e21_V_per_m2": -1.15, "asymmetry": 0.61, "isotope": "49Ti", "quadrupole_coupling_size_MHz": 6.88, "highest_NQR_line_MHz": 1.42}, "Ni": {"Vzz_1e21_V_per_m2": 2.21, "asymmetry": 0.43, "isotope": "61Ni", "quadrupole_coupling_size_MHz": 8.66, "highest_NQR_line_MHz": 4.46}, "Sb": {"Vzz_1e21_V_per_m2": -1.11, "asymmetry": 0.29, "Vzz_axis": "along c", "isotope": "121Sb", "quadrupole_coupling_size_MHz": 14.6, "highest_NQR_line_MHz": 4.3}}}, "structure": {"cell": {"a": 7.388, "c": 3.713}, "sites": [["Zr", "3f", 0.3906, 0, 0], ["Ti", "3g", 0.771, 0, 0.5], ["Ni", "1a", 0, 0, 0], ["Sb", "2d", "1/3", "2/3", 0.5]], "relaxed_in": "r²SCAN", "starting_structure": "a calculated one from the Open Quantum Materials Database"}, "ground_state": {"method": "r²SCAN", "program": "our DFT code", "energy_above_hull_meV_per_atom": 0, "magnetic_order": "antiferromagnetic"}, "notes_on_the_results": {"notes": ["By Löwdin's projections, Sb's p orbital along the axis of Vzz holds 1.26 electrons, and the two across it 1.29 each on average. These counts move charge from anions to cations, so they compare only between sites with like neighbours, and to about 0.03 electron. In our tests an imbalance of under 0.2 electron followed the gradient poorly.", "At Zr, Ti and Ni, a coarser mesh of k-points may change the gradient by up to a quarter, or by 0.04 × 10²¹ V/m² where it is small.", "The gradients are those of the magnetic state, whose order, uneven filling of the orbitals or slight distortion can give a site a gradient or an asymmetry that the structure's symmetry forbids. Where it makes a site's atoms differ, the largest is given. Vzz runs from +4.65 to +5.13 at Zr and from −1.15 to −1.00 at Ti. An NQR line leaves out the hyperfine field of that order, which would split it.", "Where the asymmetry is near 1, Vzz's sign and axis say little.", "The remaining notes are on the crystal's structure and ground state.", "Only some starts reach its moments, and DFT often gives such a metal moments that the real one lacks, so this one's may not be real.", "In its magnetic order, a distortion shifts atoms by up to 0.01 Å, which is averaged out in the structure that is given."]}, "run_times": {"this_property": ["Our DFT code, r²SCAN single point with electric field gradients, 2 runs (18 atoms, spin-polarised): 70 s (245 k-points) and 1.9 min (576 k-points) on 16 vCPUs (AMD EPYC).", "Our DFT code, r²SCAN single point (18 atoms, 512 k-points, spin-polarised): 2.8 min on 16 vCPUs (AMD EPYC).", "Together these used 94 vCPU-minutes."]}}